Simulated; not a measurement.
{"formula": "MoRh6Pt", "space_group": "P4/mmm", "property": "band gap", "method": {"name": "HSE06, without phonons or spin–orbit coupling", "program": "dft", "known_error": "In our tests HSE06 closed several narrow gaps, of up to 0.3 eV, and an optical one of 0.75 eV. A zero can also be false where the real crystal has a lower symmetry."}, "structure": {"cell": {"a": 3.836, "c": 7.66}, "sites": [["Mo", "1a", 0, 0, 0], ["Rh", "1c", 0.5, 0.5, 0], ["Rh", "1d", 0.5, 0.5, 0.5], ["Rh", "4i", 0, 0.5, 0.2424], ["Pt", "1b", 0, 0, 0.5]], "relaxed_in": "r²SCAN", "starting_structure": "a calculated one from the Alexandria database"}, "values": {"band_gap_eV": 0.0, "band_gap_with_spin_orbit_eV": null}, "ground_state": {"method": "r²SCAN", "program": "dft", "energy_above_hull_meV_per_atom": 36, "band_gap_eV": 0.0, "band_gap_with_spin_orbit_eV": 0.0, "magnetic_order": "none"}, "notes_on_the_results": {"notes": ["HSE06 with spin–orbit coupling wasn't run, since so plain a metal would have no gap with it either."]}, "run_times": {"this_property": ["HSE06 single point with band energies (8 atoms, 128 k-points, bands at 4 k-points): 16 s on 16 vCPUs (AMD EPYC)."]}}